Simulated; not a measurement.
{"formula": "BiPO4", "space_group": "P2_1/c", "property": "point defect", "of": {"defect": "Fe on Bi's site"}, "method": {"name": "r²SCAN supercell at one k-point, searched from several starting structures in PBEsol, relaxed in VASP, given its energies by single points in our DFT code, corrected for its size, and set against HSE06's band edges", "program": "VASP 6.6.1 for the supercells' structures, with our DFT code for their energies, our DFT code for the band edges and the permittivity, and pydefect 0.10.1 for the correction", "known_error": "Twenty-nine levels of Ti to Cu, nearly all in tetrahedral semiconductors, were 0.2 eV from measured ones on average, but both in gaps of over 3.5 eV were 0.8 too high; formation energies were 0.5 eV off for Schottky and Frenkel pairs, nearly all in halides, and a like calculation of neutral oxygen vacancies was 0.8 eV off. All those tests but the oxygen vacancies' had VASP's energies for the supercells, and not our DFT code's. The cells weren't relaxed again in our DFT code, which would usually change the energies only slightly. A capture's relaxation and emission peak are more sensitive to that."}, "notes": ["Charges from +3 to −3 were calculated, in a supercell of 72 atoms whose images lie 9.5 Å apart. There, at one mean-value k-point, away from Γ, VASP relaxed 40 defect structures with PBEsol, and then, with r²SCAN, the best at each charge that the defect held. A relaxation stops, often at its first step in the second functional, once it is predicted to gain under 4 meV more in the first or 8 meV in the second, and that gain is counted. One that runs out of steps may have up to 50 meV left. The size correction (after Kumagai and Oba) uses a static permittivity of 21 to 72 by axis.", "The remaining notes are on the crystal's structure and ground state.", "With spin–orbit coupling a gap in r²SCAN is usually too narrow, so it needn't be nearer the real one than the gap without."], "caution": "Some of these results are doubtful; see the notes after them.", "structure": {"cell": {"a": 6.486, "b": 6.966, "c": 8.172, "beta": 126.43}, "sites": [["Bi", "4e", 0.1979, 0.1429, 0.2858], ["P", "4e", 0.315, 0.6623, 0.2018], ["O", "4e", 0.1418, 0.6577, 0.6233], ["O", "4e", 0.1814, 0.5067, 0.2393], ["O", "4e", 0.3542, 0.6014, 0.0376], ["O", "4e", 0.4072, 0.2042, 0.1155]], "relaxed_in": "r²SCAN", "starting_structure": "a calculated one from the Materials Project"}, "values": {"host_band_gap_eV": 5.33, "stable_charges": null, "transition_levels": [{"charges": "+3/+2", "above_valence_band_eV": null, "below_conduction_band_eV": null}, {"charges": "+2/+1", "above_valence_band_eV": null, "below_conduction_band_eV": null}, {"charges": "+1/0", "above_valence_band_eV": 0.69, "below_conduction_band_eV": 4.64}, {"charges": "0/-1", "above_valence_band_eV": 2.71, "below_conduction_band_eV": 2.62}, {"charges": "-1/-2", "above_valence_band_eV": 5.15, "below_conduction_band_eV": 0.18}], "formation_energy_with_fermi_level_at_valence_band_top_eV": {"+3": null, "+2": null, "+1": 0.76, "0": 1.45, "-1": 4.16, "-2": 9.3}, "formation_energy_with_fermi_level_in_mid_gap_eV": 1.45, "growth_for_these_energies": {"favours_the_defect": "most", "chemical_potentials_from_elements_at_0_K_eV": {"Fe": -1.49, "Bi": -1.38}, "in_equilibrium_with": ["solid FePO₄ from the Materials Project"]}, "unpaired_electrons": {"+3": null, "+1": 4, "0": 5, "-1": 4, "-2": 3}, "capture_of_a_carrier": {"charge_before": -1, "captures": "hole", "zero_phonon_line_eV": 2.71, "relaxation_energy_eV": 1.0, "mean_phonon_energy_meV": 68, "huang_rhys_factor": 14.7, "classical_barrier_to_nonradiative_capture_eV": 0.73, "emission_peak_if_radiative_eV": 1.71, "emission_width_at_300_K_eV": 0.66}}, "ground_state": {"method": "r²SCAN", "program": "our DFT code", "energy_above_hull_meV_per_atom": 0, "magnetic_order": "none"}, "notes_on_the_results": {"notes": ["Aligned by the mean electrostatic potential, HSE06's valence-band top lies 0.70 eV below r²SCAN's, and its conduction-band bottom 0.23 eV above r²SCAN's, whose gap is 4.40 eV with the supercell's settings. These values leave out spin–orbit coupling, which narrows the ground state's gap by 0.70 eV. Unless it is said below, a deep level stays put while those edges move, so its depth changes by that edge's shift.", "The formation energies and levels are from single points in our DFT code with r²SCAN, at the same k-point, on the structures that VASP relaxed: the perfect cell's and the defect's at charges of +3, +1, 0, −1, −2 and −3. The elements' energies are our DFT code's too, as the chemical potentials are. The structures, the spins, the orbitals that decide which states count and the relaxation that follows a capture are VASP's. So are r²SCAN's own gap and band edges above, and the energy by which the perfect crystal traps a carrier, which therefore compares only roughly with the energies here. Any other structure's energy is VASP's, plus the two codes' difference at the nearest of those charges.", "The level (+2/+1) isn't settled: at a charge of +2, its electron might trap itself in so polar a crystal, and no distortion that would trap it was calculated. Whatever that state's energy, the charges +3 and +1 cross 0.16 eV above the valence-band top and 5.17 eV below the conduction-band bottom. The charge of +1 may not be stable at all, since the state at a charge of +2 may lie lower.", "At a charge of −1, with four unpaired electrons and 95% of the atoms' spin on one Fe, it has 5 O at 2.04 to 2.19 Å, where Bi had 8 O at 2.37 to 2.70 Å (of which 3 O are now 2.88 to 3.17 Å away), and lies 0.5 Å off the site. At a charge of −2, with three unpaired electrons and 90% of the atoms' spin on one Fe, it has 4 O at 2.07 to 2.23 Å, where Bi had 8 O at 2.37 to 2.70 Å (of which 4 O are now 2.82 to 3.42 Å away), and lies 0.9 Å off the site. At a charge of 0, with five unpaired electrons and 86% of the atoms' spin on one Fe, it has 5 O at 1.92 to 2.07 Å, where Bi had 8 O at 2.37 to 2.70 Å (of which 3 O are now 2.84 to 3.28 Å away), and lies 0.6 Å off the site. At a charge of +1, with four unpaired electrons and 88% of the atoms' spin on one Fe, it has 5 O at 1.91 to 1.99 Å, where Bi had 8 O at 2.37 to 2.70 Å (of which 3 O are now 2.90 to 3.39 Å away), and lies 0.7 Å off the site. At a charge of +3, it has 5 O at 1.56 to 1.99 Å, where Bi had 8 O at 2.37 to 2.70 Å (of which 3 O are now 3.08 to 3.39 Å away), and lies 0.9 Å off the site, and one O atom has moved 2.3 Å towards the defect's site.", "At a charge of −1 the defect can capture a hole from the valence-band top, which frees 2.71 eV. The atoms then move, by 3.4 amu^½ Å in mass-weighted distance, and give 1.00 eV to phonons, so the emission peaks at 1.71 eV. Of that relaxation, 0.42 eV is the correction for the cell's size, mostly for the ions' polarisation beyond it. The motion and its forces are only those within the cell. By the forces that set off that motion, the phonons' mean energy is 68 meV, and so the Huang–Rhys factor is 15. That makes the band 0.61 eV wide at half its height in the cold, and 0.66 eV at 300 K. The two states' parabolas cross 0.73 eV up, which is the classical barrier to capture without light. Any error in HSE06's gap passes into these energies. Stiff modes rule the phonons' mean energy, so the Huang–Rhys factor is a lower bound. This isn't the light of a transition within Fe's own d or f shells, which wasn't calculated. The hole is taken from its band's edge, though by this method it first traps itself in this crystal, by 0.67 eV, which would lower the zero-phonon line by as much. In our tests in GaN, this method's emission peaks were 0.15 to 0.9 eV too low.", "Where Fe has a partly filled d or f shell, its levels are less sure, since r²SCAN misplaces such a shell. At a charge of +3 a state with four unpaired electrons lay lowest in PBEsol, but had some of its charge in a band. So the one that was kept, with no unpaired electrons, may be an excited state, and that charge more stable than it seems. At a charge of −3 a state with four unpaired electrons lay lowest in PBEsol, but had some of its charge in a band. So the one that was kept, with no unpaired electrons, may be an excited state, and that charge more stable than it seems. That near the conduction-band bottom, and at so high a charge, (−1/−2) may not lie in the gap at all, given the error of the correction for the cell's size.", "A state at a charge of +2 isn't counted, since some of the charge is in a band.", "There is only a bound on the energy at a charge of +2, so the levels on either side aren't settled.", "These numbers aren't settled, and are only for information. The charges that came out stable are +3, +1, 0, −1 and −2. Counted from the valence-band top, the runs put the level (+3/+1) at 0.16 eV.", "With the Fermi level at the valence-band top, the formation energy is 16.00 eV at a charge of −3. By these runs that charge is never stable, and in a larger cell the defect may not keep it.", "O₂ is taken as no richer than at 1000 K and 1 bar, and all else is at 0 K. With the Fermi level less than 1.17 eV below the conduction-band bottom its energy is below zero, so it would form until it had pushed the Fermi level back.", "The level (+1/0) lies inside r²SCAN's own valence band, and would leave the gap if it moved with that edge to HSE06's. The level (−1/−2) lies inside r²SCAN's own conduction band, and would leave the gap if it moved with that edge to HSE06's. By this method, the last hole at a charge of +1 is bound hardly more deeply, if at all, than one that traps itself in the perfect crystal, which gains 0.67 eV with its self-interaction avoided. So it may belong or pass to the host, and that charge may not be stable. By this method, the last electron at a charge of −2 is bound hardly more deeply, if at all, than one that traps itself in the perfect crystal, which gains 0.56 eV with its self-interaction avoided. So it may belong or pass to the host, and that charge may not be stable. No charge more positive than +3 was calculated, though it may reach one, so a level may be missing, and the formation energy too high. Only the nearest neighbours are listed, so longer bonds may be left out. In such a compound of Bi, HSE06's gap may be too wide as well as too narrow, and the levels' depths err with it. The edges' error also passes into the formation energies of charged states, and of those with a shallow or localised carrier.", "At one or more charges, the potentials at the distant atoms, on which the correction for the supercell's size is aligned, disagree among themselves. So that correction is unusually uncertain there, and the values that it's likeliest to spoil aren't given.", "The remaining notes are on the crystal's structure and ground state.", "Without spin–orbit coupling, a wide gap in r²SCAN of an oxide of Bi is typically within about 10% of the measured edge of absorption."]}, "run_times": {"this_property": ["Our DFT code, r²SCAN single point, 8 runs: from 11 s (24 atoms, 36 k-points) to 4.6 min (72 atoms, 1 k-point, spin-polarised, charged cell) on 4 vCPUs, summing to 15 min.", "Our DFT code, HSE06 single point with band energies (24 atoms, 3×3×3 k-mesh, bands at 4 k-points): 81 s on 16 vCPUs (Intel Xeon).", "Our DFT code, r²SCAN single point with band energies (24 atoms, 72 k-points, bands at 4 k-points): 9 s on 16 vCPUs (Intel Xeon).", "Our DFT code, r²SCAN DFPT Γ-point phonons, permittivity and Born charges with their ground state (24 atoms, 36 k-points, further k-points of its own for the field's response): 58 s on 16 vCPUs (AMD EPYC).", "pydefect, finite-size charge corrections, 46 runs: 2 to 5 s each on 4 vCPUs, summing to 2.2 min.", "Its runs, timed or not, include those on the perfect crystal, and any on an element, but not those behind its hull of competing phases."]}}